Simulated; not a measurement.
{"formula": "SrAu2S4", "space_group": "I4_1/a", "property": "electronic permittivity and Born charges", "method": {"name": "HSE06 perturbation theory, with the ions held, on the structure from r²SCAN", "program": "dft", "known_error": "In our tests of HSE06 on 19 crystals without moments, the electronic permittivity was typically 2% from the measured one, and at worst 35% too low."}, "notes": ["The indices and the reflectance, at normal incidence, hold well below the gap and above the vibrations, and the polarisability is by Clausius and Mossotti's relation. A single permittivity is a mean over directions, and the single index and the reflectance follow from the mean electronic permittivity. The principal indices are listed lowest first, and the birefringence is their spread.", "Tensors have x along a and y in the plane of a and b, and a Born tensor is that of the atom at its site's listed position, with a row for each direction of the field.", "The structure's stability wasn't tested in HSE06.", "The values leave out spin–orbit coupling."], "caution": "Some of these results are doubtful; see the notes after them.", "structure": {"origin_choice": 2, "cell": {"a": 7.261, "c": 12.067}, "sites": [["Sr", "4a", 0, 0.25, 0.125], ["Au", "8d", 0, 0, 0.5], ["S", "16f", 0.1467, 0.0317, 0.3251]], "relaxed_in": "r²SCAN", "starting_structure": "a guess, made by putting other elements into another crystal's structure, and relaxing or resizing it with learned potentials"}, "values": {"electronic_permittivity": 7.96, "refractive_index": 2.82, "principal_refractive_indices": [2.607, 2.607, 3.209], "birefringence": 0.602, "reflectance_below_the_gap": 0.227, "electronic_polarisability_Å3_per_formula_unit": 26.5, "electronic_permittivity_tensor": [[6.8, 0, 0], [0, 6.8, 0], [0, 0, 10.3]], "born_charges_e": [{"site": "Sr", "mean": 2.55, "tensor": [[2.58, -0.09, 0], [0.09, 2.58, 0], [0, 0, 2.49]]}, {"site": "Au", "mean": 0.84, "tensor": [[1.75, 0.65, 0], [0.71, -0.18, 0.13], [0.79, 0.04, 0.95]]}, {"site": "S", "mean": -1.06, "tensor": [[-0.95, 0.31, 0.31], [0.23, -1.13, -0.56], [0.22, -0.4, -1.1]]}]}, "ground_state": {"method": "r²SCAN", "program": "dft", "energy_above_hull_meV_per_atom": 0, "magnetic_order": "none"}, "notes_on_the_results": {"notes": ["Where the gap without exact exchange is narrow or closed, as it is here, HSE06's electronic permittivity can be far off.", "The remaining notes are on the crystal's structure and ground state.", "At its size, the gap in r²SCAN is typically 20 to 40% too narrow, by our tests, and can be under half the real one."]}, "run_times": {"this_property": ["HSE06 single point (14 atoms, 3×3×3 k-mesh): 19 s on 16 vCPUs (AMD EPYC).", "HSE06 DFPT permittivity and Born charges with their ground state (14 atoms, 3×3×3 k-mesh, further k-points of its own for the field's response): 53 s on 32 vCPUs (AMD EPYC).", "Together these used 33 vCPU-minutes."]}}